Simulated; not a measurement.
{"material": "amorphous SiO₂/largely crystalline HfO₂ with an oxide layer of 50% Na and 50% Ti", "family": "dipole layers between amorphous silica and largely crystalline hafnia", "design": {"dopant": "Ti", "codopant": "Na", "share": 50}, "added_cations_1e14_per_cm2": {"Na": 3.63, "Ti": 3.63}, "method": "Learned potentials made this structure. NEP89 quenched the two films, and PET-MAD relaxed them, and then, with every mass set to 25 u, melted the middle of the stack at 5000 K, held it at 3200 K for 4.5 ps, cooled it to 1400 K in 9 ps and then to 100 K, and relaxed it. r²SCAN at 500 eV (PAW, Γ point, dipole correction) then relaxed it for up to 12 steps, towards 0.12 eV/Å. Atoms tagged 0 stayed where the potentials put them, and those tagged 2 moved as one body. The undoped stacks' and crystalline oxides' values were calculated beforehand in the DFT code, with the same PAW files. A threshold shift is the vacuum step of a blank, which is the same stack with a layer of HfO₂, less this stack's.", "check_against_measurements": "This method missed its check: for six elements, differences between mean shifts were 0.32 V off, where 0.25 was allowed and predicting no change gives 0.44. That supports a large change's direction, and not its size. The other quantities are unchecked. No measured shift was compared for Na. Measured with Ti alone, in other stacks: about +0.25 V for 1 nm of its oxide (Maeng et al., Applied Physics Letters 96, 082905, 2010).", "limits": "There is no silicon channel, gate metal or fixed charge, and the layer was put at the interface by hand. The potentials have no explicit long-range electrostatics. PET-MAD's energies favour large dipoles more than r²SCAN's do, so it probably exaggerates differences between layers. The slab's free faces can set its gap. The melt's height is fixed by an assumed volume for each oxide, which the added thickness mostly repeats.", "note": "This is one small glass. Its step scatters from glass to glass by 0.6 to 1.2 V, depending on the layer, so only the mean of many is a prediction. A state's shares are as the DFT code divides it among the atoms, and another division would give other shares.", "zero_of_the_shifts": "The blank only adds HfO₂ to HfO₂, which should shift nothing, yet its vacuum step lies 0.26 ± 0.05 V from that of the stack with no layer, for an unknown cause. So the zero of these shifts is unsure by about that much, and those from the blank were mostly more negative than the measured ones.", "threshold_shift_of_all_cells_V": {"mean": -0.97, "standard_error": 0.075, "cells": 127, "mean_from_the_stack_with_no_layer": -0.704}, "r2SCAN": {"vacuum_step_hafnia_less_silica_eV": -1.494, "slab_gap_eV": 2.893, "highest_filled_state_shares": {"O": 0.93, "Si": 0.01, "Hf": 0.05, "Na": 0.02, "Ti": 0.0}, "lowest_empty_state_shares": {"O": 0.2, "Si": 0.02, "Hf": 0.0, "Na": 0.0, "Ti": 0.77}, "threshold_shift_V": 0.518, "largest_force_left_eV_per_angstrom": 0.063, "dopants": {"Na": {"effective_coordination_number": 4.04, "oxygen_bond_angstrom": 2.359, "share_of_its_oxygens_on_Si": 0.56, "share_of_its_oxygens_on_Hf": 0.56}, "Ti": {"effective_coordination_number": 4.15, "oxygen_bond_angstrom": 1.859, "share_of_its_oxygens_on_Si": 0.76, "share_of_its_oxygens_on_Hf": 0.41}}, "Si_O_Si_bridges": 38, "oxygens_on_one_Si": 21, "O_O_bonds": 0}, "structure_from_the_learned_potentials": {"cell_angstrom": [10.5, 10.5, 29.0], "elements": "O O O O O O Si O Si Si Si O O O O O Si Si Si O O O O O O Si Si Si O O O Si O O O O Si O O O O Si O O O O Si Si O O Si Si O O Si O O O O O Si Si Si Si O O O Si O O O Si O O Hf O O Hf O Hf O O O Hf O Hf O O O O Hf O Hf Hf Hf Hf O O O O O O Hf O O O Hf O Hf O O O O Hf O O Hf Hf O O O Hf O O Hf O Hf O O O Hf Hf O O O Hf Hf O O O O Hf O O Na O O O Na O O O Ti Na O Ti O Na Ti O Ti O", "tags": "101110011011010001010010011000100001011110010000100011110011111001010101211122122221221112212111211211222111121122221212211221122111221221112221111111111111111111", "positions_angstrom": [[7.568, 2.223, 10.286], [5.072, 6.774, 6.673], [5.935, 5.952, 10.277], [5.749, 3.05, 12.399], [7.608, 8.177, 10.93], [7.881, 7.636, 6.335], [1.552, 8.604, 6.678], [5.372, 9.352, 10.152], [4.419, 5.575, 9.895], [4.148, 9.952, 6.51], [4.504, 4.115, 12.301], [1.914, 8.605, 11.536], [2.979, 3.093, 6.58], [0.371, 4.096, 12.904], [3.766, 5.393, 8.402], [9.77, 1.144, 8.767], [4.413, 2.364, 6.811], [4.816, 10.113, 11.547], [8.202, 1.289, 9.171], [3.643, 6.903, 10.5], [1.189, 4.68, 8.162], [5.832, 3.13, 6.503], [7.352, 7.032, 13.142], [2.469, 7.542, 7.542], [9.342, 5.638, 5.614], [9.906, 9.909, 16.736], [3.619, 4.227, 16.416], [9.357, 4.074, 6.061], [6.7, 7.83, 8.527], [0.802, 9.751, 7.541], [1.04, 6.764, 9.979], [0.252, 5.694, 9.023], [4.373, 0.968, 5.963], [9.897, 6.681, 8.022], [2.63, 5.498, 6.079], [8.931, 1.452, 19.934], [3.447, 0.871, 8.964], [8.528, 3.472, 12.286], [0.325, 10.166, 10.303], [5.486, 8.606, 12.44], [8.866, 0.408, 12.14], [7.42, 2.819, 6.783], [1.883, 1.278, 8.781], [2.046, 6.201, 12.435], [0.444, 3.66, 5.973], [4.423, 2.023, 8.4], [1.805, 4.212, 6.705], [0.62, 0.262, 8.781], [3.156, 3.779, 13.14], [3.784, 10.035, 8.103], [9.432, 7.019, 6.482], [6.34, 7.835, 6.949], [2.313, 4.76, 15.523], [10.055, 4.744, 10.255], [6.848, 8.94, 9.706], [1.039, 0.334, 12.687], [8.34, 2.939, 5.375], [7.462, 1.465, 7.716], [3.635, 10.122, 12.766], [3.832, 0.638, 10.539], [2.181, 7.092, 11.107], [9.981, 3.697, 11.563], [2.12, 9.619, 12.808], [3.541, 6.37, 7.128], [8.438, 3.956, 7.459], [7.797, 10.211, 9.421], [2.795, 9.296, 5.805], [0.188, 8.069, 14.409], [5.598, 9.187, 6.385], [0.018, 2.218, 11.131], [0.24, 7.899, 5.938], [10.398, 0.66, 11.592], [7.779, 3.09, 21.607], [0.397, 6.443, 14.669], [1.962, 6.813, 19.573], [5.106, 5.53, 12.834], [7.778, 10.091, 21.607], [3.94, 1.336, 22.104], [3.65, 1.488, 19.954], [1.274, 6.585, 23.199], [7.822, 1.338, 23.564], [10.306, 6.587, 21.805], [10.306, 3.087, 21.807], [2.649, 3.283, 19.474], [2.569, 4.836, 23.575], [1.275, 3.085, 23.2], [10.186, 8.506, 15.927], [9.568, 0.564, 15.651], [8.205, 2.952, 17.909], [7.822, 4.838, 23.562], [6.529, 3.085, 23.194], [1.223, 8.558, 19.832], [9.192, 4.836, 22.092], [4.82, 1.075, 18.21], [7.165, 3.197, 19.569], [8.061, 10.22, 19.44], [0.128, 1.336, 23.62], [8.968, 4.563, 19.929], [6.244, 0.387, 12.113], [5.382, 1.335, 23.625], [9.356, 6.387, 17.771], [3.82, 7.648, 19.664], [1.275, 10.085, 23.2], [0.128, 4.837, 23.621], [2.528, 6.589, 21.618], [4.786, 3.522, 15.566], [0.395, 5.827, 16.648], [3.334, 10.259, 18.05], [6.636, 3.262, 16.316], [10.305, 10.086, 21.808], [8.799, 8.377, 19.978], [1.079, 1.928, 19.301], [5.053, 10.086, 21.812], [6.529, 6.585, 23.193], [2.569, 1.339, 23.576], [5.382, 8.335, 23.625], [5.014, 6.243, 18.856], [9.192, 1.336, 22.092], [3.096, 3.111, 17.524], [2.527, 3.09, 21.616], [7.78, 6.59, 21.607], [8.153, 6.54, 19.315], [1.112, 4.652, 19.409], [2.57, 8.338, 23.574], [3.941, 8.336, 22.102], [6.306, 0.568, 19.414], [7.656, 9.113, 12.847], [5.382, 4.836, 23.625], [7.821, 8.337, 23.561], [6.552, 5.114, 19.615], [1.858, 10.392, 19.293], [10.149, 3.284, 18.753], [0.128, 8.335, 23.622], [5.053, 3.086, 21.812], [6.617, 7.37, 18.384], [6.529, 10.085, 23.194], [9.193, 8.336, 22.091], [1.798, 6.686, 17.625], [5.624, 2.997, 18.307], [0.436, 10.25, 17.884], [5.053, 6.585, 21.81], [3.94, 4.835, 22.103], [2.527, 10.092, 21.618], [3.766, 4.925, 19.982], [9.869, 2.678, 14.939], [6.103, 0.932, 16.661], [4.01, 4.25, 10.744], [7.421, 4.891, 15.856], [7.418, 7.157, 16.041], [1.639, 8.771, 14.118], [0.077, 3.876, 16.926], [8.374, 9.886, 17.434], [1.828, 4.902, 13.645], [9.885, 8.127, 10.852], [7.515, 2.093, 14.798], [7.216, 2.058, 12.075], [9.618, 8.46, 13.262], [7.307, 4.843, 13.664], [6.013, 6.925, 11.962], [7.225, 9.537, 14.736], [7.607, 0.469, 15.702], [4.307, 5.494, 17.203]]}, "structure_after_r2SCAN": {"cell_angstrom": [10.5, 10.5, 29.0], "elements": "O O O O O O Si O Si Si Si O O O O O Si Si Si O O O O O O Si Si Si O O O Si O O O O Si O O O O Si O O O O Si Si O O Si Si O O Si O O O O O Si Si Si Si O O O Si O O O Si O O Hf O O Hf O Hf O O O Hf O Hf O O O O Hf O Hf Hf Hf Hf O O O O O O Hf O O O Hf O Hf O O O O Hf O O Hf Hf O O O Hf O O Hf O Hf O O O Hf Hf O O O Hf Hf O O O O Hf O O Na O O O Na O O O Ti Na O Ti O Na Ti O Ti O", "tags": "101110011011010001010010011000100001011110010000100011110011111001010101211122122221221112212111211211222111121122221212211221122111221221112221111111111111111111", "positions_angstrom": [[7.614, 2.212, 10.31], [5.072, 6.774, 6.673], [5.981, 5.949, 10.243], [5.759, 3.054, 12.355], [7.621, 8.187, 10.887], [7.881, 7.636, 6.335], [1.552, 8.604, 6.678], [5.389, 9.376, 10.123], [4.463, 5.582, 9.866], [4.148, 9.952, 6.51], [4.533, 4.126, 12.252], [2.025, 8.679, 11.447], [2.979, 3.093, 6.58], [0.388, 4.165, 12.809], [3.766, 5.393, 8.402], [9.77, 1.144, 8.767], [4.413, 2.364, 6.811], [4.841, 10.129, 11.529], [8.202, 1.289, 9.171], [3.702, 6.927, 10.445], [1.189, 4.68, 8.162], [5.832, 3.13, 6.503], [7.371, 7.085, 13.099], [2.469, 7.542, 7.542], [9.342, 5.638, 5.614], [9.794, 10.041, 16.564], [3.579, 4.265, 16.232], [9.357, 4.074, 6.061], [6.7, 7.83, 8.527], [0.802, 9.751, 7.541], [1.074, 6.766, 9.957], [0.252, 5.694, 9.023], [4.373, 0.968, 5.963], [9.897, 6.681, 8.022], [2.63, 5.498, 6.079], [8.79, 1.584, 19.69], [3.447, 0.871, 8.964], [8.566, 3.491, 12.254], [0.326, 10.168, 10.298], [5.487, 8.623, 12.394], [8.905, 0.456, 12.13], [7.42, 2.819, 6.783], [1.883, 1.278, 8.781], [2.113, 6.284, 12.391], [0.444, 3.66, 5.973], [4.423, 2.023, 8.4], [1.805, 4.212, 6.705], [0.62, 0.262, 8.781], [3.158, 3.782, 13.047], [3.784, 10.035, 8.103], [9.432, 7.019, 6.482], [6.34, 7.835, 6.949], [2.253, 4.809, 15.394], [10.028, 4.764, 10.218], [6.856, 8.956, 9.674], [1.1, 0.388, 12.64], [8.34, 2.939, 5.375], [7.462, 1.465, 7.716], [3.69, 10.175, 12.775], [3.84, 0.64, 10.531], [2.24, 7.15, 11.044], [9.991, 3.709, 11.502], [2.177, 9.666, 12.754], [3.541, 6.37, 7.128], [8.438, 3.956, 7.459], [7.821, 10.204, 9.396], [2.795, 9.296, 5.805], [0.193, 8.145, 14.304], [5.598, 9.187, 6.385], [0.06, 2.242, 11.094], [0.24, 7.899, 5.938], [10.432, 0.689, 11.569], [7.646, 3.206, 21.36], [0.331, 6.524, 14.567], [1.859, 6.942, 19.33], [5.13, 5.541, 12.787], [7.645, 10.207, 21.361], [3.807, 1.452, 21.858], [3.551, 1.597, 19.717], [1.142, 6.702, 22.953], [7.69, 1.454, 23.318], [10.174, 6.704, 21.559], [10.173, 3.203, 21.561], [2.532, 3.396, 19.243], [2.437, 4.952, 23.329], [1.142, 3.202, 22.953], [10.167, 8.665, 15.775], [9.46, 0.701, 15.484], [8.089, 3.028, 17.664], [7.689, 4.954, 23.316], [6.397, 3.201, 22.947], [1.117, 8.675, 19.592], [9.059, 4.953, 21.845], [4.676, 1.195, 17.94], [7.053, 3.304, 19.328], [7.938, 10.33, 19.202], [-0.004, 1.452, 23.373], [8.845, 4.661, 19.681], [6.287, 0.389, 12.072], [5.25, 1.451, 23.378], [9.313, 6.472, 17.578], [3.723, 7.773, 19.444], [1.143, 10.201, 22.953], [-0.005, 4.953, 23.375], [2.396, 6.705, 21.371], [4.722, 3.572, 15.349], [0.356, 5.856, 16.495], [3.167, 10.405, 17.784], [6.573, 3.325, 16.078], [10.172, 10.202, 21.562], [8.66, 8.481, 19.734], [0.978, 2.04, 19.11], [4.92, 10.202, 21.566], [6.396, 6.701, 22.946], [2.437, 1.455, 23.33], [5.249, 8.451, 23.378], [4.916, 6.362, 18.621], [9.06, 1.452, 21.846], [3.054, 3.125, 17.314], [2.394, 3.206, 21.37], [7.647, 6.706, 21.36], [8.042, 6.646, 19.059], [0.996, 4.755, 19.116], [2.437, 8.454, 23.327], [3.809, 8.452, 21.856], [6.167, 0.623, 19.129], [7.698, 9.16, 12.75], [5.249, 4.952, 23.378], [7.689, 8.453, 23.315], [6.432, 5.226, 19.379], [1.752, 10.521, 19.089], [10.021, 3.35, 18.53], [-0.005, 8.451, 23.375], [4.92, 3.202, 21.566], [6.519, 7.459, 18.102], [6.396, 10.201, 22.948], [9.06, 8.452, 21.845], [1.771, 6.791, 17.393], [5.535, 3.093, 18.061], [0.234, 10.419, 17.774], [4.921, 6.701, 21.564], [3.807, 4.952, 21.857], [2.394, 10.208, 21.371], [3.639, 5.047, 19.738], [9.842, 2.765, 14.718], [6.008, 1.03, 16.419], [4.046, 4.256, 10.697], [7.334, 4.963, 15.657], [7.201, 7.242, 15.755], [1.668, 8.794, 14.032], [-0.022, 3.901, 16.706], [8.243, 9.978, 17.203], [1.861, 4.932, 13.528], [9.892, 8.12, 10.76], [7.427, 2.131, 14.491], [7.244, 2.066, 12.134], [9.66, 8.524, 13.122], [7.43, 4.93, 13.502], [6.029, 6.953, 11.916], [7.184, 9.533, 14.623], [7.505, 0.531, 15.495], [4.254, 5.546, 16.988]]}, "run_times": ["melt and quench of 2 cells with the learned potential PET-MAD, 64 runs (162 atoms): 1,758 to 5,861 s each on 4 vCPUs (AMD EPYC, Intel Xeon).", "r²SCAN relaxation, 127 runs (162 atoms): 90 to 885 s each on 16 vCPUs (AMD EPYC, Intel Xeon).", "HSE06 single point, 4 runs (162 atoms): 445 to 780 s each on 16 vCPUs (AMD EPYC, Intel Xeon)."]}